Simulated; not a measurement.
{"formula": "Y3Ga3Al2O12", "space_group": "Ia-3d", "property": "elastic stiffness", "method": {"name": "r²SCAN, from the stresses under strains of about 1% with the atoms relaxed, at 0 K", "program": "dft", "known_error": "In our tests of r²SCAN on semiconductors and insulators without moments, the bulk modulus was typically 6% from the measured one (167 crystals), and the shear modulus 4%, mostly too high (57)."}, "notes": ["The constants are the independent ones, in Voigt's notation.", "The first three moduli are a polycrystal's, as Hill's means of Reuss's and Voigt's bounds, and they give the sound speeds and the Debye temperature. The hydrostatic bulk modulus is a single crystal's, in the limit of zero pressure. The minimum conductivity is Cahill's estimate of what vibrations alone would carry in the same solid fully disordered, at high temperature, and isn't the crystal's.", "An elastically stable crystal can still have unstable vibrations.", "The remaining notes are on the crystal's structure and ground state.", "The gap in r²SCAN is typically 20 to 30% too narrow, by our tests."], "structure": {"cell": {"a": 12.157}, "sites": [["Y", "24c", 0.125, 0, 0.25], ["Ga", "24d", 0.375, 0, 0.25], ["Al", "16a", 0, 0, 0], ["O", "96h", 0.0276, 0.0526, 0.6467]], "relaxed_in": "r²SCAN", "starting_structure": "a calculated one from the Open Quantum Materials Database"}, "values": {"bulk_modulus_GPa": 180, "shear_modulus_GPa": 101, "young_modulus_GPa": 256, "poisson_ratio": 0.26, "elastically_stable": true, "elastic_constants_GPa": {"C11": 306, "C12": 117, "C44": 106}, "density_g_per_cm3": 5.34, "hydrostatic_bulk_modulus_GPa": 180, "bulk_modulus_bounds_GPa": [180, 180], "shear_modulus_bounds_GPa": [101, 101], "universal_anisotropy_index": 0.02, "bulk_over_shear_modulus": 1.78, "young_moduli_along_x_y_z_GPa": [242, 242, 242], "linear_compressibilities_along_x_y_z_per_TPa": [1.85, 1.85, 1.85], "longitudinal_sound_speed_km_per_s": 7.68, "transverse_sound_speed_km_per_s": 4.36, "mean_sound_speed_km_per_s": 4.84, "debye_temperature_K": 644, "minimum_lattice_thermal_conductivity_W_per_m_K": 1.8}, "ground_state": {"method": "r²SCAN", "program": "dft", "energy_above_hull_meV_per_atom": 0, "magnetic_order": "none"}, "run_times": {"this_property": ["r²SCAN relaxation in a fixed cell for the elastic constants, 2 runs (80 atoms, 3×3×3 k-mesh, 4 steps): 50 to 81 s each on 16 vCPUs (Intel Xeon)."]}}